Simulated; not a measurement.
{"formula": "Na3Ho2SbSe6", "space_group": "C2/m", "property": "refractive index and optical absorption", "method": {"name": "r²SCAN+rVV10 by independent particles, moved to HSE06's gap, without excitons, local fields, phonons or spin–orbit coupling", "program": "our DFT code", "known_error": "We have no test with 4f electrons held in the core, and in our tests on 54 other crystals with direct gaps over 1.2 eV, it missed the refractive index measured below the gap by 3% on average."}, "notes": ["If p, d or f levels of Sb form a band edge, spin–orbit coupling mixes them, which can shrink the spread between polarisations. The 4f electrons of Ho are held in the core, so every transition from or to them is missing, and the real crystal can absorb light below these onsets.", "The onsets share the error of HSE06's gap. In our tests on six semiconductors with 4f electrons in the core, HSE06's gap was narrower than the measured one, mostly an edge of absorption, by 0.35 eV on average and by up to 0.6.", "Coordinates of k are in the reciprocal axes of the conventional cell.", "The remaining notes are on the crystal's structure and ground state.", "Ho is calculated as trivalent, with its 4f electrons held in the core, so their moment and levels are left out. Its PAW file is pslibrary's, regenerated with an added f projector that was set by agreement with VASP.", "The gap in r²SCAN+rVV10 is usually too narrow, but the 4f levels that are left out, above all Pr's and Tb's, can really lie inside a wide gap, and make the real one narrower still.", "The ground state's values with spin–orbit coupling are our DFT code's without it, plus the changes that VASP finds in r²SCAN, since our DFT code can't add it with our PAW files that hold 4f electrons in the core."], "caution": "Some of these results are doubtful; see the notes after them.", "values": {"refractive_index_at_long_wavelengths": 2.66, "electronic_permittivity": 7.08, "refractive_index_at_589_nm": 2.94, "refractive_index_at_589_nm_by_polarisation": {"perpendicular to the ab plane": 2.73, "along b": 3.04, "along a": 3.05}, "birefringence_at_long_wavelengths": 0.213, "birefringence_at_589_nm": 0.317, "abbe_number": 6.6, "onset_of_direct_absorption_at_1_per_μm_eV": 3.03, "onset_above_band_gap_eV": 0.26, "onset_of_direct_absorption_at_10_per_μm_eV": 3.09, "direct_absorption_at_589_nm_per_μm": 0, "efficiency_of_an_ideal_solar_cell_0.5_μm_thick_by_direct_absorption_percent": 3.8}, "structure": {"cell": {"a": 7.106, "b": 12.305, "c": 7.256, "beta": 109.04}, "sites": [["Na", "2a", 0, 0, 0], ["Na", "4g", 0, 0.3368, 0], ["Ho", "4h", 0, 0.167, 0.5], ["Sb", "2d", 0, 0.5, 0.5], ["Se", "4i", 0.2413, 0, 0.7315], ["Se", "8j", 0.2454, 0.3322, 0.7326]], "relaxed_in": "r²SCAN+rVV10", "starting_structure": "a calculated one from the Alexandria database"}, "ground_state": {"method": "r²SCAN+rVV10", "program": "our DFT code", "energy_above_hull_meV_per_atom": 8, "magnetic_order_without_4f_moments": "none"}, "notes_on_the_results": {"notes": ["Every transition is moved up by 0.36 eV, which makes the least direct gap 3.03 eV, as in HSE06. The band gap in HSE06 is 2.77 eV, and without phonons nothing is absorbed between the two.", "The transition across r²SCAN+rVV10's least direct gap, at a point near k = (0.26, 0, 0.31), is allowed: its Kane energy 2|p|²/m is 2.60 eV, as a mean over polarisations.", "Some polarisation reaches 1 per μm at 3.03 eV, and at 3.11 eV all of them do, a spread of 0.08 eV. The first polarisation lies nearly perpendicular to the bc plane and the last nearly perpendicular to the ab plane, 84° apart.", "Up to 10 eV, the mean ε₂, smoothed by 0.1 eV, has peaks of 12 at 3.5 eV, 16 at 4.5 eV and 6.9 at 6.6 eV.", "Sunlight (AM1.5G) offers 3.3 mA/cm² above the band gap of 2.77 eV, of which a film 500 nm thick on a mirror, with no reflection at its front, absorbs 1.7 by direct transitions. With only the radiative loss of a perfect absorber with that gap, a film's efficiency would be 3.8%.", "Spin–orbit coupling, which is left out, narrows the least direct gap by an estimated 0.14 eV, and may move the onsets by as much."]}, "run_times": {"this_property": ["Our DFT code, HSE06 single point with band energies (12 atoms, 36 k-points, bands at 6 k-points): 90 s on 16 vCPUs (AMD EPYC).", "Our DFT code, r²SCAN+rVV10 single point with independent-particle optics (12 atoms, 63 k-points, 145 bands, k·p interpolation between the k-points): 43 s on 4 vCPUs (AMD EPYC).", "Our DFT code, r²SCAN+rVV10 single point with independent-particle optics (12 atoms, 63 k-points, 1 k-point for the optics, 35 empty bands): 21 s on 4 vCPUs (AMD EPYC).", "Together these used 28 vCPU-minutes."]}}